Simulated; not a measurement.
{"material": "amorphous La₀.₇Zn₀.₃O₁.₃₅ on 4H-SiC", "family": "amorphous insulators on GaN and silicon carbide", "design": {"channel": "4H-SiC", "host": "La", "guest": "Zn", "share": 0.3, "nitrogen": 0}, "what": "one cell of amorphous La₀.₇Zn₀.₃O₁.₃₅", "formula": "La30Zn13O58", "method": "Quenched from the melt with the learned potential PET-MAD, which also gave the vibrations, and relaxed with its cell in r²SCAN (our DFT code). The gap with vibrations is from one snapshot, so its difference from the gap at rest is noisy. A gap is at Γ. It passes over one filled level for every 20 anions, and up to as many empty ones that are spread over fewer than ten atoms. The optical permittivity is from r²SCAN in VASP.", "check_against_measurements": {"summary": "Barriers for holes were compared with 18 photoemission values from three groups, mostly of simple oxides on GaN. A change of insulator within one group's values was 0.63 eV off, against 1.03 eV for predicting no change, but among the metal oxides alone it was hardly better than predicting no change. Barriers for electrons failed the same check (1.6 eV off, no better than no change), and oxynitrides, the interface's own dipole and the other properties are unchecked.", "properties": {"barrier for holes": {"bar": "missed, with an error in a change of 0.63 eV, where 0.5 was allowed and predicting no change gives 1.03", "least_change_taken_as_resolved": "0.65 eV"}}, "failed": {"barrier for electrons": "an error in a change of 1.63 eV, against a bar of 0.50 and 1.60 for predicting no change"}}, "known_limit": "Against 12 measured cases on GaN and SiC, ten of this method's conduction edges were within about 0.8 eV, as often high as low. MgO's was about 3 eV too low, and that of an oxide of Al and Ti 1.5 eV too high. So a change in the barrier for electrons between insulators was no better than predicting none.", "caveats": ["By our own rule, a cell is partly crystallised if its cations' strongest Bragg peak is over half a perfect crystal's. Glassy ones have 0.15 to 0.4 of it, and some lie between.", "The hybrid's gaps of these glasses can miss those of real films by about 2 eV either way. Silica's is 9.9 eV against a measured 8.9 (Afanas'ev and Stesmans, 2000), and MgO's barriers on GaN are 2.3 eV for holes and 0.1 for electrons, against a measured 1.2 and 2.8 (Supardan and colleagues, 2019)."], "quench_ps": 14.1, "partly_crystallised": false, "density_g_cm3": 6.026, "optical_permittivity_zz": 4.153, "gap_ev": {"r2scan": 3.441, "hse06": 4.456, "dielectric_dependent_pbe0": 5.107, "dielectric_dependent_pbe0_with_vibrations": 4.778}, "cations": {"La": {"anions_around": 6.467, "median_bond_angstrom": 2.467}, "Zn": {"anions_around": 3.923, "median_bond_angstrom": 1.974}}, "largest_force_left_ev_angstrom": 0.345, "structure_from_learned_potential": {"lattice_angstrom": [[11.838, 0.0, 0.0], [0.0, 11.838, 0.0], [0.0, 0.0, 11.838]], "sites_fractional": [["O", 0.6986, 0.4816, 0.6017], ["O", 0.3213, 0.8073, 0.9089], ["O", 0.2554, 0.2817, 0.0952], ["O", 0.9455, 0.3889, 0.3308], ["La", 0.613, 0.0877, 0.1319], ["O", 0.5246, 0.181, 0.4148], ["O", 0.1645, 0.9279, 0.6911], ["O", 0.8826, 0.7605, 0.8085], ["O", 0.3177, 0.0129, 0.3033], ["La", 0.4171, 0.5834, 0.2418], ["La", 0.4547, 0.8676, 0.3973], ["O", 0.1324, 0.6903, 0.7729], ["O", 0.5125, 0.2847, 0.1789], ["La", 0.6934, 0.4136, 0.1037], ["O", 0.5551, 0.9275, 0.2379], ["O", 0.1391, 0.8589, 0.253], ["La", 0.9799, 0.9141, 0.1502], ["O", 0.9632, 0.4955, 0.5943], ["Zn", 0.3223, 0.9712, 0.9139], ["O", 0.3651, 0.2782, 0.5876], ["La", 0.5094, 0.1542, 0.853], ["Zn", 0.947, 0.3965, 0.94], ["Zn", 0.703, 0.1061, 0.6551], ["La", 0.6536, 0.7624, 0.1816], ["O", 0.0368, 0.0834, 0.2421], ["La", 0.9671, 0.6897, 0.6399], ["La", 0.9739, 0.0847, 0.6291], ["Zn", 0.5216, 0.2433, 0.5651], ["O", 0.6887, 0.759, 0.9879], ["O", 0.5744, 0.0298, 0.7153], ["Zn", 0.5361, 0.8883, 0.6481], ["O", 0.5912, 0.3341, 0.9317], ["O", 0.2445, 0.3389, 0.3393], ["La", 0.4968, 0.6927, 0.9373], ["La", 0.1185, 0.4151, 0.1606], ["O", 0.0334, 0.5202, 0.0064], ["La", 0.2878, 0.0802, 0.6112], ["La", 0.3182, 0.8966, 0.1391], ["La", 0.3441, 0.1983, 0.2476], ["Zn", 0.5629, 0.3318, 0.3316], ["O", 0.4874, 0.4582, 0.3974], ["La", 0.8737, 0.6601, 0.9866], ["O", 0.5645, 0.6897, 0.3372], ["O", 0.7899, 0.1245, 0.5169], ["La", 0.8944, 0.2116, 0.2399], ["La", 0.3025, 0.4257, 0.7275], ["La", 0.8901, 0.6077, 0.3205], ["La", 0.186, 0.6374, 0.9566], ["O", 0.8736, 0.3241, 0.7978], ["O", 0.3254, 0.0795, 0.7989], ["O", 0.2565, 0.496, 0.5402], ["O", 0.796, 0.4835, 0.9467], ["O", 0.623, 0.855, 0.5117], ["O", 0.4224, 0.0464, 0.036], ["O", 0.766, 0.2244, 0.096], ["O", 0.6639, 0.057, 0.948], ["O", 0.8499, 0.8015, 0.2594], ["O", 0.1779, 0.9898, 0.0024], ["O", 0.423, 0.6837, 0.5745], ["O", 0.5396, 0.5374, 0.0843], ["La", 0.094, 0.415, 0.459], ["La", 0.7986, 0.8936, 0.4337], ["O", 0.7231, 0.3094, 0.3435], ["O", 0.7642, 0.0562, 0.2795], ["La", 0.6093, 0.6366, 0.5216], ["O", 0.9959, 0.2708, 0.566], ["Zn", 0.1511, 0.7206, 0.3318], ["Zn", 0.1104, 0.8852, 0.5361], ["Zn", 0.0027, 0.3704, 0.7047], ["O", 0.1358, 0.3613, 0.7931], ["O", 0.8148, 0.6916, 0.4811], ["Zn", 0.1512, 0.011, 0.3308], ["O", 0.3197, 0.7204, 0.3412], ["O", 0.9445, 0.8887, 0.5617], ["O", 0.1334, 0.0412, 0.489], ["O", 0.8951, 0.9626, 0.9782], ["O", 0.5539, 0.7835, 0.7713], ["O", 0.3568, 0.2952, 0.8617], ["O", 0.2699, 0.5259, 0.1082], ["La", 0.3002, 0.7782, 0.7055], ["La", 0.0527, 0.9008, 0.8631], ["O", 0.1448, 0.7303, 0.5121], ["O", 0.0371, 0.1047, 0.8197], ["Zn", 0.6816, 0.139, 0.3916], ["O", 0.3855, 0.9222, 0.5795], ["La", 0.7221, 0.8933, 0.8403], ["O", 0.4433, 0.7477, 0.1192], ["La", 0.6968, 0.4164, 0.7891], ["La", 0.8574, 0.1487, 0.9236], ["Zn", 0.3545, 0.3875, 0.4585], ["La", 0.4086, 0.3966, 0.0148], ["O", 0.003, 0.2745, 0.0375], ["O", 0.0452, 0.7671, 0.0198], ["O", 0.0848, 0.5756, 0.3087], ["O", 0.6323, 0.2589, 0.6781], ["La", 0.1782, 0.1946, 0.9246], ["O", 0.7832, 0.5868, 0.1656], ["O", 0.8215, 0.0457, 0.7504], ["Zn", 0.2921, 0.6451, 0.4882], ["La", 0.811, 0.3476, 0.5165], ["O", 0.3643, 0.5524, 0.8703]]}, "structure_after_r2scan": {"lattice_angstrom": [[11.84, -0.222, 0.493], [-0.222, 11.744, 0.012], [0.493, 0.012, 11.808]], "sites_fractional": [["O", 0.6967, 0.6084, 0.6879], ["O", 0.3238, 0.8179, 0.9714], ["O", 0.2501, 0.2596, 0.1078], ["O", 0.9641, 0.3864, 0.325], ["La", 0.6064, 0.0883, 0.143], ["O", 0.5228, 0.1835, 0.4151], ["O", 0.1741, 0.8609, 0.6988], ["O", 0.8869, 0.7643, 0.7971], ["O", 0.3022, 0.0116, 0.3147], ["La", 0.4093, 0.5649, 0.2531], ["La", 0.4659, 0.859, 0.4234], ["O", 0.2864, 0.6274, 0.8333], ["O", 0.5125, 0.276, 0.1827], ["La", 0.6953, 0.3992, 0.1008], ["O", 0.5423, 0.9144, 0.2319], ["O", 0.1422, 0.8446, 0.2289], ["La", 0.9912, 0.9201, 0.127], ["O", 0.945, 0.4939, 0.6127], ["Zn", 0.2874, 0.9787, 0.9659], ["O", 0.355, 0.2777, 0.5968], ["La", 0.4987, 0.1076, 0.864], ["Zn", 0.9794, 0.4044, 0.9542], ["Zn", 0.7353, 0.1531, 0.6617], ["La", 0.6556, 0.7507, 0.1787], ["O", 0.9923, 0.0423, 0.299], ["La", 0.8766, 0.6735, 0.6183], ["La", 0.9744, 0.1024, 0.5902], ["Zn", 0.5176, 0.2594, 0.5709], ["O", 0.6782, 0.7319, 0.9722], ["O", 0.5743, 0.1426, 0.6718], ["Zn", 0.5601, 0.9781, 0.6273], ["O", 0.6013, 0.2848, 0.9248], ["O", 0.2535, 0.368, 0.3395], ["La", 0.4882, 0.6505, 0.9476], ["La", 0.1318, 0.4066, 0.172], ["O", 0.0253, 0.5311, 0.0496], ["La", 0.2679, 0.0885, 0.6356], ["La", 0.3547, 0.876, 0.1689], ["La", 0.3368, 0.1937, 0.2624], ["Zn", 0.5696, 0.3275, 0.3338], ["O", 0.4859, 0.452, 0.3991], ["La", 0.8677, 0.6413, 0.9593], ["O", 0.5681, 0.6848, 0.3475], ["O", 0.7983, 0.1521, 0.4976], ["La", 0.8882, 0.2101, 0.2376], ["La", 0.2989, 0.4447, 0.7518], ["La", 0.9043, 0.597, 0.2735], ["La", 0.1844, 0.662, 0.0031], ["O", 0.8229, 0.2853, 0.719], ["O", 0.3211, 0.0309, 0.8125], ["O", 0.2668, 0.5024, 0.5614], ["O", 0.8215, 0.4432, 0.9246], ["O", 0.6434, 0.9229, 0.4944], ["O", 0.4081, 0.0526, 0.0603], ["O", 0.765, 0.2126, 0.093], ["O", 0.6572, 0.042, 0.9519], ["O", 0.8511, 0.7969, 0.2462], ["O", 0.1302, 0.0058, 0.9943], ["O", 0.427, 0.7102, 0.5781], ["O", 0.5392, 0.5093, 0.0803], ["La", 0.1015, 0.4646, 0.4674], ["La", 0.8245, 0.9237, 0.3995], ["O", 0.7326, 0.3338, 0.308], ["O", 0.7462, 0.0604, 0.2791], ["La", 0.5916, 0.5846, 0.5177], ["O", 0.0266, 0.2883, 0.5512], ["Zn", 0.1588, 0.7249, 0.3359], ["Zn", 0.0962, 0.8511, 0.5598], ["Zn", 0.9817, 0.3605, 0.7043], ["O", 0.0877, 0.3748, 0.8205], ["O", 0.7973, 0.5804, 0.4486], ["Zn", 0.138, 0.9859, 0.3421], ["O", 0.3243, 0.7209, 0.3508], ["O", 0.9328, 0.8677, 0.5434], ["O", 0.1368, 0.0112, 0.5073], ["O", 0.8873, 0.9853, 0.9692], ["O", 0.5424, 0.9054, 0.7779], ["O", 0.3251, 0.2794, 0.8601], ["O", 0.2926, 0.5154, 0.0838], ["La", 0.3528, 0.8181, 0.7441], ["La", 0.0298, 0.9126, 0.8339], ["O", 0.1234, 0.6971, 0.5025], ["O", 0.0783, 0.1049, 0.7555], ["Zn", 0.6662, 0.1227, 0.4145], ["O", 0.4014, 0.9581, 0.5859], ["La", 0.7226, 0.8848, 0.8415], ["O", 0.4606, 0.7158, 0.1299], ["La", 0.6702, 0.4219, 0.7803], ["La", 0.8256, 0.1637, 0.9106], ["Zn", 0.346, 0.3824, 0.4725], ["La", 0.4215, 0.3573, 0.0088], ["O", 0.0006, 0.2708, 0.0536], ["O", 0.0223, 0.7707, 0.991], ["O", 0.105, 0.5774, 0.2861], ["O", 0.6303, 0.3854, 0.5845], ["La", 0.1536, 0.1967, 0.9269], ["O", 0.7779, 0.5822, 0.141], ["O", 0.8214, 0.0407, 0.738], ["Zn", 0.2849, 0.6645, 0.5198], ["La", 0.8197, 0.3692, 0.494], ["O", 0.4788, 0.4825, 0.8393]]}, "run_times": ["r²SCAN and HSE06 on the channel's crystal in our DFT code (8 atoms): 8 s on 16 vCPUs (Intel Xeon).", "melt, quench and vibrations of the glass with PET-MAD, 6 runs (101 atoms): 1,737 to 2,288 s each on 4 vCPUs (AMD EPYC).", "r²SCAN relaxation of the glass in our DFT code, 6 runs (101 atoms): 233 to 1,755 s each on 16 vCPUs (AMD EPYC, Intel Xeon).", "levels of the glass in our DFT code, once with HSE06 and twice with dielectric-dependent PBE0, 6 runs (101 atoms): 475 to 883 s each on 16 vCPUs (AMD EPYC, Intel Xeon).", "melt and quench of the insulator on the channel with PET-MAD, 10 runs (274 atoms): 927 to 1,659 s each on 16 vCPUs (AMD EPYC, Intel Xeon).", "r²SCAN relaxation of the stack in our DFT code, 10 runs (370 atoms): 252 to 1,407 s each on 16 vCPUs (AMD EPYC, Intel Xeon)."]}